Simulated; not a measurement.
{"material": "amorphous SiO₂/largely crystalline HfO₂ with an oxide layer of 50% La and 50% Pa", "family": "dipole layers between amorphous silica and largely crystalline hafnia", "design": {"dopant": "La", "codopant": "Pa", "share": 50}, "added_cations_1e14_per_cm2": {"La": 3.63, "Pa": 3.63}, "method": "Learned potentials made this structure. NEP89 quenched the two films, and PET-MAD relaxed them, and then, with every mass set to 25 u, melted the middle of the stack at 5000 K, held it at 3200 K for 4.5 ps, cooled it to 1400 K in 9 ps and then to 100 K, and relaxed it. r²SCAN at 500 eV (PAW, Γ point, dipole correction) then relaxed it for up to 12 steps, towards 0.12 eV/Å. Atoms tagged 0 stayed where the potentials put them, and those tagged 2 moved as one body. The undoped stacks' and crystalline oxides' values were calculated beforehand in the DFT code, with the same PAW files. A threshold shift is the vacuum step of a blank, which is the same stack with a layer of HfO₂, less this stack's.", "check_against_measurements": "This method missed its check: for six elements, differences between mean shifts were 0.32 V off, where 0.25 was allowed and predicting no change gives 0.44. That supports a large change's direction, and not its size. The other quantities are unchecked. No measured shift was compared for Pa.", "limits": "There is no silicon channel, gate metal or fixed charge, and the layer was put at the interface by hand. The potentials have no explicit long-range electrostatics. PET-MAD's energies favour large dipoles more than r²SCAN's do, so it probably exaggerates differences between layers. The slab's free faces can set its gap. The melt's height is fixed by an assumed volume for each oxide, which the added thickness mostly repeats.", "note": "This is one small glass. Its step scatters from glass to glass by 0.6 to 1.2 V, depending on the layer, so only the mean of many is a prediction. A state's shares are as the DFT code divides it among the atoms, and another division would give other shares.", "zero_of_the_shifts": "The blank only adds HfO₂ to HfO₂, which should shift nothing, yet its vacuum step lies 0.26 ± 0.05 V from that of the stack with no layer, for an unknown cause. So the zero of these shifts is unsure by about that much, and those from the blank were mostly more negative than the measured ones.", "threshold_shift_of_all_cells_V": {"mean": -0.387, "standard_error": 0.07, "cells": 128, "mean_from_the_stack_with_no_layer": -0.122}, "r2SCAN": {"vacuum_step_hafnia_less_silica_eV": -0.923, "slab_gap_eV": 3.057, "highest_filled_state_shares": {"Si": 0.0, "O": 0.94, "Hf": 0.04, "La": 0.0, "Pa": 0.02}, "lowest_empty_state_shares": {"Si": 0.0, "O": 0.09, "Hf": 0.0, "La": 0.0, "Pa": 0.9}, "threshold_shift_V": -0.473, "largest_force_left_eV_per_angstrom": 0.079, "dopants": {"La": {"effective_coordination_number": 5.41, "oxygen_bond_angstrom": 2.433, "share_of_its_oxygens_on_Si": 0.55, "share_of_its_oxygens_on_Hf": 0.35}, "Pa": {"effective_coordination_number": 5.29, "oxygen_bond_angstrom": 2.165, "share_of_its_oxygens_on_Si": 0.29, "share_of_its_oxygens_on_Hf": 0.52}}, "Si_O_Si_bridges": 40, "oxygens_on_one_Si": 16, "O_O_bonds": 0}, "structure_from_the_learned_potentials": {"cell_angstrom": [10.5, 10.5, 30.0], "elements": "Si O O Si O O O O O O O O O O Si O O O O Si O Si O Si O O O Si O O Si O Si Si O O O O O Si O O Si Si Si Si Si O O O O O O Si Si O O O Si Si Si Si O O O O O O Si Si O O O O Hf O O Hf Hf O O Hf O O O O O Hf Hf O O Hf Hf O O Hf O O O O O Hf O O O Hf Hf Hf O O Hf O O O Hf O O O O O O O O Hf O Hf Hf Hf Hf O O O O O O O O Hf Hf Hf Hf O O O La O O Pa La O O Pa O O Pa La O O O O O Pa O O O O La O", "tags": "100111110011010010000000101011011001100100010100000110010011110011111001221221222221111112221121211121212221121212221122112211212111221212221111111111111111111111111111", "positions_angstrom": [[5.334, 5.186, 10.064], [6.033, 1.217, 6.473], [3.886, 8.082, 8.789], [3.035, 3.331, 11.232], [3.267, 3.936, 16.543], [0.437, 6.333, 12.037], [10.22, 0.371, 10.026], [6.733, 4.472, 10.604], [4.447, 2.524, 8.2], [1.002, 2.716, 5.437], [8.458, 6.059, 18.201], [5.417, 1.866, 14.552], [8.086, 0.843, 8.159], [1.621, 7.754, 10.003], [3.244, 1.565, 8.73], [6.092, 9.52, 8.006], [1.487, 3.903, 11.484], [9.304, 9.105, 8.208], [6.905, 5.936, 6.202], [1.547, 9.244, 6.04], [5.449, 5.414, 8.452], [9.769, 4.477, 8.669], [0.288, 3.91, 7.569], [2.596, 6.413, 6.163], [7.643, 2.184, 11.425], [10.462, 9.365, 5.761], [7.819, 10.167, 10.437], [6.982, 0.121, 7.176], [1.65, 9.032, 18.438], [3.965, 4.379, 10.369], [2.14, 1.703, 6.051], [5.258, 6.542, 10.947], [9.834, 8.03, 16.132], [4.805, 9.402, 8.977], [7.857, 9.764, 6.107], [8.89, 3.36, 9.439], [3.231, 7.666, 16.504], [8.753, 5.523, 7.979], [1.642, 5.239, 5.565], [2.634, 9.087, 17.08], [5.622, 3.816, 6.301], [9.032, 7.354, 6.144], [8.516, 5.862, 6.415], [5.724, 0.369, 14.163], [4.952, 2.414, 6.649], [0.002, 10.465, 11.616], [9.152, 8.893, 6.573], [4.192, 6.049, 6.144], [2.104, 0.169, 5.499], [2.278, 7.878, 5.458], [9.487, 4.816, 5.554], [2.866, 2.034, 10.227], [1.189, 0.547, 12.464], [5.515, 5.344, 6.816], [2.284, 7.912, 8.541], [5.132, 9.424, 10.559], [2.138, 6.531, 7.718], [2.01, 1.713, 7.687], [8.896, 10.361, 9.201], [1.149, 7.759, 11.541], [0.258, 4.889, 11.289], [8.067, 3.597, 10.819], [3.814, 0.082, 8.567], [1.738, 9.137, 7.644], [0.135, 5.287, 9.743], [6.584, 10.278, 15.465], [2.359, 8.036, 12.571], [3.962, 9.957, 17.439], [7.743, 0.606, 11.78], [0.465, 4.179, 5.979], [3.65, 2.209, 5.702], [6.542, 0.205, 12.744], [7.331, 10.052, 24.497], [2.083, 3.041, 24.514], [10.398, 6.362, 18.953], [2.083, 10.046, 24.502], [4.526, 6.538, 24.563], [2.266, 8.452, 20.426], [5.955, 3.041, 23.023], [9.77, 3.045, 24.56], [7.33, 3.048, 24.49], [0.71, 10.046, 23.031], [9.772, 6.548, 24.554], [5.762, 6.28, 17.078], [3.42, 10.264, 20.525], [0.583, 1.299, 18.862], [8.715, 3.222, 17.632], [4.891, 9.947, 19.211], [7.567, 4.516, 20.5], [2.082, 6.548, 24.513], [4.526, 3.036, 24.558], [0.712, 3.048, 23.04], [10.218, 3.167, 19.19], [9.378, 8.114, 19.434], [10.095, 4.796, 22.745], [7.644, 8.477, 20.443], [2.119, 8.294, 22.551], [3.296, 2.124, 19.226], [8.646, 2.725, 20.385], [6.745, 7.825, 13.26], [7.367, 8.296, 22.546], [5.379, 6.541, 19.014], [10.094, 8.297, 22.739], [1.072, 6.859, 20.556], [2.122, 4.798, 22.558], [8.625, 8.296, 24.128], [3.375, 1.289, 24.136], [7.333, 1.244, 20.339], [6.078, 3.319, 16.623], [7.369, 4.804, 22.542], [1.978, 1.284, 20.421], [4.526, 10.038, 24.561], [8.731, 1.651, 15.25], [9.772, 10.046, 24.554], [8.622, 1.296, 24.125], [7.366, 1.297, 22.539], [8.307, 7.477, 15.787], [4.021, 7.968, 19.6], [10.094, 1.299, 22.741], [4.839, 1.289, 22.739], [4.591, 9.702, 13.945], [0.727, 4.573, 18.099], [4.844, 4.792, 22.748], [3.374, 8.288, 24.136], [6.207, 2.979, 20.94], [2.244, 7.542, 14.679], [8.622, 4.796, 24.128], [10.039, 10.016, 18.909], [5.956, 10.042, 23.028], [0.909, 2.936, 20.874], [6.887, 5.233, 14.678], [1.891, 9.556, 15.714], [2.119, 1.301, 22.551], [4.842, 8.29, 22.745], [9.598, 4.973, 15.366], [7.332, 6.547, 24.507], [6.372, 4.633, 18.919], [0.713, 6.547, 23.036], [5.961, 6.542, 23.033], [3.378, 4.789, 24.141], [0.967, 4.46, 16.032], [9.769, 9.503, 16.852], [5.954, 1.188, 18.721], [0.046, 7.967, 14.625], [8.688, 6.49, 13.619], [0.866, 9.99, 20.797], [8.433, 0.693, 18.443], [4.916, 8.165, 12.297], [5.763, 8.051, 15.658], [8.706, 10.193, 20.611], [9.224, 4.392, 11.776], [4.444, 3.508, 18.208], [0.257, 7.024, 17.028], [9.172, 0.38, 12.522], [7.452, 1.518, 16.695], [4.572, 4.039, 14.526], [4.22, 7.007, 14.044], [3.854, 5.269, 19.116], [10.439, 8.816, 11.651], [6.179, 10.008, 20.907], [1.907, 5.643, 14.743], [7.714, 5.07, 16.628], [6.414, 8.518, 18.809], [1.04, 2.66, 15.417], [3.684, 3.148, 12.659], [9.526, 4.968, 20.122], [0.402, 0.71, 14.71], [6.612, 6.546, 20.747]]}, "structure_after_r2SCAN": {"cell_angstrom": [10.5, 10.5, 30.0], "elements": "Si O O Si O O O O O O O O O O Si O O O O Si O Si O Si O O O Si O O Si O Si Si O O O O O Si O O Si Si Si Si Si O O O O O O Si Si O O O Si Si Si Si O O O O O O Si Si O O O O Hf O O Hf Hf O O Hf O O O O O Hf Hf O O Hf Hf O O Hf O O O O O Hf O O O Hf Hf Hf O O Hf O O O Hf O O O O O O O O Hf O Hf Hf Hf Hf O O O O O O O O Hf Hf Hf Hf O O O La O O Pa La O O Pa O O Pa La O O O O O Pa O O O O La O", "tags": "100111110011010010000000101011011001100100010100000110010011110011111001221221222221111112221121211121212221121212221122112211212111221212221111111111111111111111111111", "positions_angstrom": [[5.339, 5.162, 10.052], [6.033, 1.217, 6.473], [3.886, 8.082, 8.789], [3.063, 3.309, 11.225], [3.53, 3.766, 16.521], [0.456, 6.309, 12.016], [10.274, 0.378, 9.964], [6.736, 4.44, 10.595], [4.447, 2.524, 8.2], [1.002, 2.716, 5.437], [8.587, 5.95, 18.172], [5.574, 1.754, 14.544], [8.086, 0.843, 8.159], [1.606, 7.732, 9.982], [3.244, 1.565, 8.73], [6.092, 9.52, 8.006], [1.514, 3.876, 11.497], [9.304, 9.105, 8.208], [6.905, 5.936, 6.202], [1.547, 9.244, 6.04], [5.449, 5.414, 8.452], [9.769, 4.477, 8.669], [0.288, 3.91, 7.569], [2.596, 6.413, 6.163], [7.647, 2.162, 11.42], [10.462, 9.365, 5.761], [7.887, 10.147, 10.425], [6.982, 0.121, 7.176], [1.847, 8.861, 18.309], [3.961, 4.37, 10.346], [2.14, 1.703, 6.051], [5.272, 6.53, 10.904], [9.979, 7.868, 16.036], [4.805, 9.402, 8.977], [7.857, 9.764, 6.107], [8.891, 3.344, 9.42], [3.354, 7.458, 16.403], [8.753, 5.523, 7.979], [1.642, 5.239, 5.565], [2.82, 8.905, 16.962], [5.622, 3.816, 6.301], [9.032, 7.354, 6.144], [8.516, 5.862, 6.415], [5.842, 0.255, 14.142], [4.952, 2.414, 6.649], [0.08, 10.456, 11.54], [9.152, 8.893, 6.573], [4.192, 6.049, 6.144], [2.104, 0.169, 5.499], [2.278, 7.878, 5.458], [9.487, 4.816, 5.554], [2.868, 2.019, 10.227], [1.314, 0.482, 12.351], [5.515, 5.344, 6.816], [2.284, 7.912, 8.541], [5.162, 9.439, 10.548], [2.138, 6.531, 7.718], [2.01, 1.713, 7.687], [8.928, 10.37, 9.178], [1.162, 7.736, 11.524], [0.287, 4.856, 11.282], [8.076, 3.569, 10.803], [3.814, 0.082, 8.567], [1.738, 9.137, 7.644], [0.15, 5.264, 9.742], [6.734, 10.132, 15.396], [2.417, 7.974, 12.512], [4.19, 9.724, 17.283], [7.822, 0.586, 11.762], [0.465, 4.179, 5.979], [3.65, 2.209, 5.702], [6.648, 0.11, 12.717], [7.599, 9.863, 24.329], [2.351, 2.852, 24.346], [10.58, 6.176, 18.84], [2.351, 9.857, 24.334], [4.794, 6.349, 24.395], [2.478, 8.259, 20.279], [6.223, 2.852, 22.854], [10.038, 2.856, 24.392], [7.598, 2.859, 24.322], [0.978, 9.857, 22.862], [10.04, 6.359, 24.386], [5.921, 6.111, 16.976], [3.644, 10.051, 20.396], [0.85, 1.118, 18.693], [8.888, 3.109, 17.488], [5.095, 9.779, 19.073], [7.807, 4.354, 20.333], [2.351, 6.359, 24.344], [4.794, 2.847, 24.39], [0.98, 2.858, 22.871], [10.423, 2.951, 19.038], [9.628, 7.952, 19.331], [10.364, 4.607, 22.577], [7.871, 8.292, 20.277], [2.387, 8.105, 22.382], [3.583, 1.862, 19.087], [8.882, 2.56, 20.275], [6.781, 7.766, 13.161], [7.635, 8.106, 22.377], [5.587, 6.377, 18.912], [10.362, 8.108, 22.571], [1.295, 6.662, 20.416], [2.39, 4.609, 22.389], [8.893, 8.107, 23.959], [3.643, 1.1, 23.967], [7.582, 1.075, 20.178], [6.332, 3.197, 16.54], [7.637, 4.615, 22.373], [2.219, 1.094, 20.265], [4.794, 9.849, 24.393], [8.92, 1.405, 15.198], [10.04, 9.857, 24.385], [8.89, 1.107, 23.956], [7.634, 1.108, 22.371], [8.442, 7.324, 15.731], [4.23, 7.804, 19.436], [10.362, 1.11, 22.572], [5.107, 1.1, 22.571], [4.684, 9.626, 13.92], [0.891, 4.402, 17.967], [5.112, 4.603, 22.58], [3.643, 8.099, 23.968], [6.436, 2.799, 20.75], [2.345, 7.381, 14.595], [8.89, 4.607, 23.959], [10.26, 9.859, 18.787], [6.225, 9.853, 22.86], [1.146, 2.744, 20.699], [7.003, 5.191, 14.594], [2.066, 9.396, 15.612], [2.387, 1.112, 22.383], [5.111, 8.101, 22.577], [9.718, 4.855, 15.242], [7.6, 6.358, 24.338], [6.577, 4.469, 18.774], [0.981, 6.358, 22.868], [6.229, 6.353, 22.865], [3.646, 4.6, 23.973], [1.063, 4.347, 15.913], [9.95, 9.332, 16.76], [6.193, 1.021, 18.517], [0.17, 7.834, 14.525], [8.711, 6.429, 13.515], [1.096, 9.812, 20.644], [8.716, 0.638, 18.338], [4.954, 8.142, 12.242], [5.877, 7.902, 15.576], [8.926, 10.013, 20.454], [9.244, 4.357, 11.755], [4.702, 3.324, 18.157], [0.408, 6.828, 16.89], [9.281, 0.421, 12.459], [7.613, 1.343, 16.608], [4.722, 3.969, 14.495], [4.32, 6.937, 13.934], [4.1, 5.064, 19.071], [10.464, 8.806, 11.626], [6.412, 9.842, 20.731], [2.1, 5.466, 14.646], [7.893, 4.93, 16.557], [6.618, 8.347, 18.657], [1.191, 2.542, 15.352], [3.763, 3.12, 12.625], [9.762, 4.768, 19.993], [0.595, 0.572, 14.619], [6.829, 6.376, 20.62]]}, "run_times": ["melt and quench of 2 cells with the learned potential PET-MAD, 64 runs (168 atoms): 1,933 to 6,230 s each on 4 vCPUs (AMD EPYC, Intel Xeon).", "r²SCAN relaxation, 128 runs (168 atoms): 371 to 2,107 s each on 16 vCPUs (AMD EPYC, Intel Xeon).", "HSE06 single point, 4 runs (168 atoms): 621 to 896 s each on 16 vCPUs (AMD EPYC, Intel Xeon)."]}